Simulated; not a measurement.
{"formula": "Pd6GaAl2", "space_group": "P4_2/mnm", "property": "electric field gradients and quadrupole couplings", "method": {"name": "r²SCAN", "program": "our DFT code", "known_error": "In our tests on 74 crystals, 83 quadrupole couplings of various elements lay typically 10% from the measured ones, and within 25% four times in five, though small ones can be far off."}, "notes": ["The gradients are for atoms at rest. Vzz is the tensor's principal value of largest size. A coupling is the size of eQVzz/h, for the isotope's tabulated quadrupole moment Q (Stone, IAEA, INDC(NDS)-0833, 2021). A site's number counts its element's sites in the structure's order."], "caution": "Some of these results are doubtful; see the notes after them.", "values": {"sites": {"Pd1": {"Vzz_1e21_V_per_m2": -1.78, "asymmetry": 0.95, "isotope": "105Pd", "quadrupole_coupling_size_MHz": 28.4, "highest_NQR_line_MHz": 7.56}, "Pd2": {"Vzz_1e21_V_per_m2": 3.04, "asymmetry": 0.2, "isotope": "105Pd", "quadrupole_coupling_size_MHz": 48.5, "highest_NQR_line_MHz": 14.4}, "Ga": {"Vzz_1e21_V_per_m2": 2.86, "asymmetry": 0.01, "isotope": "69Ga", "quadrupole_coupling_size_MHz": 11.8, "highest_NQR_line_MHz": 5.91}, "Al": {"Vzz_1e21_V_per_m2": -0.85, "asymmetry": 0.47, "Vzz_axis": "at right angles to c", "isotope": "27Al", "quadrupole_coupling_size_MHz": 3.0, "highest_NQR_line_MHz": 0.865}}}, "structure": {"cell": {"a": 7.949, "c": 4.11}, "sites": [["Pd", "4f", 0.372, 0.372, 0], ["Pd", "8i", 0.0255, 0.3215, 0], ["Ga", "2a", 0, 0, 0], ["Al", "4g", 0.2985, 0.7015, 0]], "relaxed_in": "r²SCAN", "starting_structure": "a calculated one from the Alexandria database"}, "ground_state": {"method": "r²SCAN", "program": "our DFT code", "energy_above_hull_meV_per_atom": 48, "magnetic_order": "none"}, "notes_on_the_results": {"notes": ["By Löwdin's projections, Al's p orbital along the axis of Vzz holds 0.78 electrons, and the two across it 0.70 each on average. These counts move charge from anions to cations, so they compare only between sites with like neighbours, and to about 0.03 electron. In our tests an imbalance of under 0.2 electron followed the gradient poorly.", "The gradient at Pd1 and Pd2 is what is left of large parts that cancel. In our repeats of gradients over 0.3 × 10²¹ V/m² that passed our other checks, our DFT code's and VASP's sizes differed by over a quarter at 3 of 36 sites of Pd and 12 of 55 of Pt.", "At Pd1, Pd2 and Ga, a coarser mesh of k-points may change the gradient by up to a quarter, or by 0.04 × 10²¹ V/m² where it is small.", "Where the asymmetry is near 1, Vzz's sign and axis say little."]}, "run_times": {"this_property": ["Our DFT code, r²SCAN single point with electric field gradients (18 atoms, 704 k-points): 29 s on 16 vCPUs (Intel Xeon).", "Our DFT code, r²SCAN single point with electric field gradients (18 atoms, 350 k-points): 56 s on 4 vCPUs (Intel Xeon).", "Our DFT code, r²SCAN single point (18 atoms, 350 k-points): 89 s on 4 vCPUs (Intel Xeon).", "Together these used 17 vCPU-minutes."]}}